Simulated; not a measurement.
{"formula": "Lu5Sn3", "space_group": "P6_3/mcm", "property": "relaxed structure and ground state", "method": {"name": "r²SCAN+D4", "program": "dft", "in_general": "The crystal is relaxed with density functional theory in a plane-wave PAW code, using r²SCAN+D4, with spin. That is r²SCAN, a meta-GGA functional, with the D4 correction for dispersion forces. DFT starts from a learned potential's guess (PET-MAD or PET-OMat) where that lies near the starting structure, and from the starting structure too where the guess goes far. A few collinear magnetic orders are tried wherever a moment survives, and the relaxation keeps the starting symmetry unless such an order lowers it. All this is at 0 K, for perfectly ordered crystals, without zero-point energy, spin–orbit coupling or a Hubbard U. D4 adds an attraction between pairs of atoms, whose strength goes by their elements, their numbers of neighbours and their estimated charges, and a term for triples. For many elements the pairs' strength can change abruptly with the number of neighbours, which put steps of up to 40 meV per atom in the energies of their measured crystals as we scaled the cells. Such steps turned up with Be, Na, Mg, K, Ca, Cr, Mn, Fe, Co, Ni, Rb, Sr, Tc, Ru, Pd, In, Sn, Cs, Ba, Eu, Re, Os, Tl and Pb, though seldom with some of them. Smaller ones, of up to about 7 meV per atom, also turned up with some of the other elements, most often Mo and W.", "caveats": ["Grey tin, the reference for Sn, really lies about 0.02 eV per atom below white tin, the metal (Mehl et al., arXiv:2010.07168), and r²SCAN makes that 0.13. So a metal's formation energy can be about 0.1 eV too high for each Sn atom, as our fit to measured intermetallics also finds, with a wide scatter. That changes its energy above competing phases only as far as elemental Sn is one of those competing phases."]}, "notes": ["Grey tin, the reference for Sn, really lies about 0.02 eV per atom below white tin, the metal (Mehl et al., arXiv:2010.07168), and r²SCAN makes that 0.13. So a metal's formation energy can be about 0.1 eV too high for each Sn atom, as our fit to measured intermetallics also finds, with a wide scatter. That changes its energy above competing phases only as far as elemental Sn is one of those competing phases.", "The dispersion term of r²SCAN+D4 can change abruptly with an atom's number of neighbours. As we scaled measured crystals' cells, this put steps of up to 7 meV per atom in the energies of some with Sn. We didn't check this crystal or its elements' references for such a step. One could make its cell and energy wrong."], "values": {"volume_Å3_per_atom": 25.94, "density_g_per_cm3": 9.85, "formation_energy_eV_per_atom": -0.76, "band_gap_eV": 0.0, "magnetic_order": "none"}, "structure": {"cell": {"a": 8.697, "c": 6.335}, "sites": [["Lu", "4d", "1/3", "2/3", 0], ["Lu", "6g", 0.2372, 0, 0.25], ["Sn", "6g", 0.6054, 0, 0.25]], "relaxed_in": "r²SCAN+D4", "starting_structure": "a calculated one from the Materials Project", "before_relaxation": {"space_group": "P6_3/mcm", "cell": {"a": 8.708, "c": 6.368}, "sites": [["Lu", "4d", "1/3", "2/3", 0], ["Lu", "6g", 0.2373, 0, 0.25], ["Sn", "6g", 0.6054, 0, 0.25]]}}, "notes_on_the_results": {"notes": ["Relaxed Lu₅Sn₃: space group P6_3/mcm, 16 atoms in the primitive cell, 25.94 Å³ per atom, 9.85 g/cm³", "Neighbours: Lu1 has 6 Sn at 3.11 Å and 8 Lu (2 at 3.17 and 6 at 3.75 Å). Lu2 has 5 Sn (2 at 2.99, 1 at 3.20 and 2 at 3.45 Å) and 10 Lu (2 at 3.57, 4 at 3.75 and 4 at 3.78 Å). Sn has 9 Lu at 2.99 to 3.45 Å and 2 Sn at 3.66 Å.", "Formation energy: −0.760 eV per atom, from hcp Lu (space group P6_3/mmc, ferromagnetic in r²SCAN+D4, unlike the real metal; the moments lower it by about 25 meV per atom) and grey Sn (space group Fd-3m).", "Magnetism: no moments. No lower state came from starting with parallel or opposed spins.", "Band gap (r²SCAN+D4): none, so it is a metal. The density of states at the Fermi level, averaged over about 0.1 eV, is 0.50 per eV per atom."]}, "run_times": {"this_calculation": ["r²SCAN+D4 single point, 7 runs (16 atoms): from 14 s (96 k-points, light settings) to 44 s (96 k-points, spin-polarised, light settings) on 4 vCPUs (AMD EPYC), summing to 3.6 min.", "r²SCAN+D4 single point, 5 runs (spin-polarised, light settings): from 17 s to 81 s (both of those: 16 atoms, 96 k-points) on 16 vCPUs, summing to 3.3 min.", "r²SCAN+D4 relaxation (16 atoms, 150 k-points, 5 steps): 14 s on 16 vCPUs (AMD EPYC).", "r²SCAN+D4 single point with band energies (16 atoms, 150 k-points, bands at 78 k-points): 28 s on 16 vCPUs (Intel Xeon).", "Together these used 78 vCPU-minutes."]}}